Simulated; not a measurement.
{"formula": "C4H16Cl4CuN6", "space_group": "C2/c", "property": "effective masses", "method": {"name": "r²SCAN+rVV10 without spin–orbit coupling or phonons, as the bare bands' conductivity masses, averaged over each edge's carriers at 300 K", "program": "The DFT code and BoltzTraP2 26.3.1"}, "notes": ["A carrier's mass is the harmonic mean over directions.", "The distance to the next band is the least at one k-point, among the states within 0.1 eV of the edge.", "The moments are held in their order, which a real crystal may have lost at 300 K. Another order, even of nearly the same energy, can halve or double a heavy mass.", "Values are capped at 50 mₑ. A heavier mass is only rough, and the interpolation's noise can make it far too light.", "Coordinates of k are in the reciprocal axes of the conventional cell.", "The remaining notes are on the crystal's structure and ground state.", "r²SCAN binds monovalent Cu in halides too weakly against divalent Cu and the metal, by 0.3 to 0.5 eV for each Cu atom in our tests against measurement. So it makes the real CuCl, CuBr and CuI unstable, and halides with less Cu too stable.", "Without a U, the gap in r²SCAN+rVV10 of a compound with moments on an open d shell can be several times too narrow.", "r²SCAN+rVV10 can choose the wrong magnetic order, or give one to a crystal that really has none."], "caution": "Some of these results are doubtful; see the notes after them.", "structure": {"cell": {"a": 11.037, "b": 7.779, "c": 15.532, "beta": 103.95}, "sites": [["Cu", "4e", 0, 0.1502, 0.25], ["C", "8f", 0.0399, 0.3732, 0.8554], ["C", "8f", 0.1619, 0.427, 0.0062], ["N", "8f", 0.0691, 0.3457, 0.9504], ["N", "8f", 0.1973, 0.3784, 0.0909], ["N", "8f", 0.2205, 0.4424, 0.4783], ["H", "8f", 0.0035, 0.5029, 0.8386], ["H", "8f", 0.032, 0.2814, 0.6746], ["H", "8f", 0.0313, 0.2429, 0.9742], ["H", "8f", 0.1221, 0.3534, 0.8289], ["H", "8f", 0.1493, 0.2843, 0.1134], ["H", "8f", 0.2026, 0.4077, 0.4135], ["H", "8f", 0.1972, 0.0965, 0.4818], ["H", "8f", 0.2537, 0.0377, 0.864], ["Cl", "8f", 0.0062, 0.0682, 0.1112], ["Cl", "8f", 0.2004, 0.2345, 0.2893]], "relaxed_in": "r²SCAN+rVV10", "starting_structure": "a measured one from the Crystallography Open Database"}, "values": {"electron_mass_mₑ": "over 50", "electron_masses_by_direction_mₑ": {"along a": 38, "along b": "over 50", "normal to the ab plane": "over 50"}, "electron_density_of_states_mass_mₑ": 14, "effective_density_of_conduction_states_at_300_K_per_cm3": 1.4e+21, "conduction_bottom_at": "zone-boundary point k = (1, 0, −0.5)", "distance_to_the_next_conduction_band_of_its_spin_eV": 3.79, "hole_mass_mₑ": 7.8, "hole_masses_by_direction_mₑ": {"at 3° from c": 3.3, "at 3° from the normal to the bc plane": 20, "along b": 29}, "hole_density_of_states_mass_mₑ": 7.1, "effective_density_of_valence_states_at_300_K_per_cm3": 4.7e+20, "valence_top_at": "zone-boundary point k = (0, 0, 0.5)", "distance_to_the_next_valence_band_of_its_spin_eV": 0.24}, "ground_state": {"method": "r²SCAN+rVV10", "program": "dft", "energy_above_hull_meV_per_atom": 116, "magnetic_order": "antiferromagnetic"}, "notes_on_the_results": {"notes": ["Electrons, whose edge lies at the zone-boundary point k = (1, 0, −0.5): 38.5 mₑ along a, 75 along b and 790 normal to the ab plane, with a harmonic mean of 74. Their density-of-states mass, with all bands and valleys, is 14.3 mₑ. At the edge's own wavevector, the next band of its spin lies 4.08 eV higher. Among the states within 0.1 eV of the edge, that vertical distance falls to about 3.79 eV.", "HSE06 puts the conduction bottom at zone-boundary point k = (1, 0, 0), so the electrons' masses may differ from these.", "The gap of these bands, 1.26 eV, is well under HSE06's, 2.93, but HSE06 can overstate the gaps of such compounds, so either may be the nearer.", "The remaining notes are on the crystal's structure and ground state.", "Its volume ends 6% smaller than in the measured structure from which it began. The calculation leaves out thermal and zero-point expansion."], "on_the_method": {"known_error": "We have no test on magnets or on crystals of molecules or on bands as narrow as its electrons' and holes', whose masses depend strongly on the functional, and whose real carriers often hop as small polarons."}}, "run_times": {"this_property": ["r²SCAN+rVV10 single point with band energies, 4 runs (62 atoms, 72 k-points, spin-polarised): from 68 s (bands at 30 k-points) to 9.9 min (bands at 320 k-points) on 16 vCPUs, summing to 25 min.", "BoltzTraP2, band interpolation and Boltzmann transport (62 atoms, 10 bands, 195 irreducible k-points): 3 s on 4 vCPUs (AMD EPYC).", "Together these used 6.8 vCPU-hours."]}}